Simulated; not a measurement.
{"formula": "C10H8Br2HgN2S2", "space_group": "C2/c", "property": "effective masses", "method": {"name": "r²SCAN+rVV10 without spin–orbit coupling or phonons, as the bare bands' conductivity masses, averaged over each edge's carriers at 300 K", "program": "The DFT code and BoltzTraP2 26.3.1"}, "notes": ["A carrier's mass is the harmonic mean over directions.", "The distance to the next band is the least at one k-point, among the states within 0.1 eV of the edge.", "Coordinates of k are in the reciprocal axes of the conventional cell.", "The remaining notes are on the crystal's structure and ground state.", "The gap in r²SCAN+rVV10 is typically 20 to 30% too narrow, by our tests."], "caution": "Some of these results are doubtful; see the notes after them.", "values": {"electron_mass_mₑ": 4.1, "electron_masses_by_direction_mₑ": {"at 10° from a": 3.0, "at 10° from the normal to the ab plane": 4.5, "along b": 5.6}, "electron_density_of_states_mass_mₑ": 4.0, "effective_density_of_conduction_states_at_300_K_per_cm3": 2e+20, "conduction_bottom_at": "Γ", "distance_to_the_next_conduction_band_eV": 0.0, "hole_mass_mₑ": 6.6, "hole_masses_by_direction_mₑ": {"normal to the bc plane": 3.4, "along b": 9.7, "along c": 20}, "hole_density_of_states_mass_mₑ": 11, "effective_density_of_valence_states_at_300_K_per_cm3": 8.6e+20, "valence_top_at": "near k = (0.33, 0, 0.47)", "distance_to_the_next_valence_band_eV": 0.0}, "structure": {"cell": {"a": 13.357, "b": 9.677, "c": 11.024, "beta": 92.36}, "sites": [["N", "8f", 0.0264, 0.1726, 0.415], ["H", "8f", 0.1029, 0.3062, 0.8582], ["H", "8f", 0.113, 0.1296, 0.0207], ["H", "8f", 0.1672, 0.2297, 0.3626], ["H", "8f", 0.1897, 0.414, 0.5177], ["Hg", "4e", 0, 0.0069, 0.25], ["C", "8f", 0.0445, 0.3749, 0.5929], ["C", "8f", 0.0413, 0.2936, 0.9181], ["C", "8f", 0.047, 0.1944, 0.0086], ["C", "8f", 0.1091, 0.2505, 0.4262], ["C", "8f", 0.1215, 0.353, 0.513], ["S", "8f", 0.0637, 0.5058, 0.7031], ["Br", "8f", 0.1822, 0.0476, 0.7242]], "relaxed_in": "r²SCAN+rVV10", "starting_structure": "a measured one from the Crystallography Open Database"}, "ground_state": {"method": "r²SCAN+rVV10", "program": "dft", "energy_above_hull_meV_per_atom": 273, "magnetic_order": "none"}, "notes_on_the_results": {"notes": ["The remaining notes are on the crystal's structure and ground state.", "Its volume ends 6% smaller than in the measured structure from which it began. The calculation leaves out thermal and zero-point expansion."], "on_the_method": {"known_error": "We have no test on bands as narrow as its electrons' and holes', whose masses depend strongly on the functional, and whose real carriers often hop as small polarons."}}, "run_times": {"this_property": ["r²SCAN+rVV10 single point with band energies, 6 runs (50 atoms, 16 k-points): from 9 s (bands at 1 k-point) to 2.0 min (bands at 320 k-points) on 16 vCPUs (AMD EPYC), summing to 5.1 min.", "BoltzTraP2, band interpolation and Boltzmann transport (50 atoms, 12 bands, 438 irreducible k-points): 5 s on 4 vCPUs (AMD EPYC).", "Together these used 82 vCPU-minutes."]}}